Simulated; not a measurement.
{"formula": "Ba2MgP2", "space_group": "Ibam", "property": "infrared spectrum", "method": {"name": "r²SCAN+rVV10, from the harmonic vibrations at Γ and the Born charges, with the response to a field in r²SCAN", "program": "dft", "known_error": "In our tests of r²SCAN on 200 measured infrared and Raman lines of 41 crystals, half of the frequencies were within 1.6% and nine in ten within 7%, soft ones worst, but no intensity was compared with a measurement."}, "notes": ["By symmetry, the optical modes are 4Ag + 5B1g + 3B2g + 3B3g, seen in Raman spectra alone; 2B1u + 4B2u + 4B3u, seen in infrared spectra alone; and 2Au, seen in neither.", "Only a few kinds of bond are examined in naming a mode's motion, so it may also stretch others.", "The lines are at their harmonic, transverse frequencies. Stability away from Γ wasn't calculated. Intensities are areas, averaged over directions and for a mole of the formula as it's written. A relative one has the largest as 100, and is null where symmetry forbids the line. Brackets give the direction of the field that is absorbed. Only the main shares of the kinetic energy are given."], "caution": "The crystal's structure or ground state is in some doubt; see the notes after the results.", "structure": {"cell": {"a": 7.023, "b": 13.079, "c": 6.462}, "sites": [["Ba", "8j", 0.1725, 0.3564, 0], ["Mg", "4a", 0, 0, 0.25], ["P", "8j", 0.2095, 0.1078, 0]], "relaxed_in": "r²SCAN+rVV10", "starting_structure": "a calculated one from the Alexandria database"}, "values": {"infrared_active_lines": 10, "strongest_line_cm-1": 273, "its_intensity_km_per_mol": 686, "total_intensity_km_per_mol": 2853, "highest_polar_longitudinal_frequency_cm-1": 343, "lines": [{"frequency_cm-1": 66, "symmetry": "B3g", "relative_intensity": null, "raman_active": true, "kinetic_energy": "Ba 99%"}, {"frequency_cm-1": 67, "symmetry": "B3u (∥ a)", "relative_intensity": 0, "raman_active": false, "kinetic_energy": "Ba 95%"}, {"frequency_cm-1": 79, "symmetry": "B2u (∥ b)", "relative_intensity": 2, "raman_active": false, "kinetic_energy": "Ba 93%"}, {"frequency_cm-1": 79, "symmetry": "B1g", "relative_intensity": null, "raman_active": true, "kinetic_energy": "Ba 96%"}, {"frequency_cm-1": 79, "symmetry": "Ag", "relative_intensity": null, "raman_active": true, "kinetic_energy": "Ba 100%"}, {"frequency_cm-1": 83, "symmetry": "Au", "relative_intensity": null, "raman_active": false, "kinetic_energy": "Ba 100%"}, {"frequency_cm-1": 84, "symmetry": "B1g", "relative_intensity": null, "raman_active": true, "kinetic_energy": "Ba 99%"}, {"frequency_cm-1": 92, "symmetry": "B2g", "relative_intensity": null, "raman_active": true, "kinetic_energy": "Ba 98%"}, {"frequency_cm-1": 99, "symmetry": "Ag", "relative_intensity": null, "raman_active": true, "kinetic_energy": "Ba 98%"}, {"frequency_cm-1": 108, "symmetry": "B1u (∥ c)", "relative_intensity": 71, "raman_active": false, "kinetic_energy": "P 57%, Ba 24%, Mg 19%"}, {"frequency_cm-1": 133, "symmetry": "B3u (∥ a)", "relative_intensity": 75, "raman_active": false, "kinetic_energy": "P 72%, Ba 22%"}, {"frequency_cm-1": 140, "symmetry": "B1g", "relative_intensity": null, "raman_active": true, "kinetic_energy": "P 96%"}, {"frequency_cm-1": 151, "symmetry": "B2u (∥ b)", "relative_intensity": 57, "raman_active": false, "kinetic_energy": "P 67%, Ba 25%"}, {"frequency_cm-1": 172, "symmetry": "B2g", "relative_intensity": null, "raman_active": true, "kinetic_energy": "P 64%, Mg 35%"}, {"frequency_cm-1": 173, "symmetry": "Ag", "relative_intensity": null, "raman_active": true, "kinetic_energy": "P 98%"}, {"frequency_cm-1": 177, "symmetry": "B2u (∥ b)", "relative_intensity": 2, "raman_active": false, "kinetic_energy": "P 78%, Mg 17%"}, {"frequency_cm-1": 180, "symmetry": "B3g", "relative_intensity": null, "raman_active": true, "kinetic_energy": "P 78%, Mg 22%"}, {"frequency_cm-1": 215, "symmetry": "B3u (∥ a)", "relative_intensity": 1, "raman_active": false, "kinetic_energy": "P 83%"}, {"frequency_cm-1": 234, "symmetry": "B1g", "relative_intensity": null, "raman_active": true, "kinetic_energy": "P 79%, Mg 19%"}, {"frequency_cm-1": 237, "symmetry": "Au", "relative_intensity": null, "raman_active": false, "kinetic_energy": "P 100%"}, {"frequency_cm-1": 256, "symmetry": "B2g", "relative_intensity": null, "raman_active": true, "kinetic_energy": "Mg 63%, P 36%", "motion": "stretches Mg–P"}, {"frequency_cm-1": 273, "symmetry": "B1u (∥ c)", "relative_intensity": 100, "raman_active": false, "kinetic_energy": "Mg 74%, P 26%", "motion": "stretches Mg–P"}, {"frequency_cm-1": 275, "symmetry": "B3g", "relative_intensity": null, "raman_active": true, "kinetic_energy": "Mg 77%, P 22%", "motion": "stretches Mg–P"}, {"frequency_cm-1": 279, "symmetry": "Ag", "relative_intensity": null, "raman_active": true, "kinetic_energy": "P 100%", "motion": "stretches Mg–P"}, {"frequency_cm-1": 303, "symmetry": "B2u (∥ b)", "relative_intensity": 55, "raman_active": false, "kinetic_energy": "Mg 63%, P 36%", "motion": "stretches Mg–P"}, {"frequency_cm-1": 309, "symmetry": "B3u (∥ a)", "relative_intensity": 52, "raman_active": false, "kinetic_energy": "Mg 73%, P 26%", "motion": "stretches Mg–P"}, {"frequency_cm-1": 332, "symmetry": "B1g", "relative_intensity": null, "raman_active": true, "kinetic_energy": "Mg 78%, P 21%", "motion": "stretches Mg–P"}]}, "ground_state": {"method": "r²SCAN+rVV10", "program": "dft", "energy_above_hull_meV_per_atom": 0, "magnetic_order": "none"}, "notes_on_the_results": {"notes": ["The Born charges, as means over directions and each element's atoms, are 2.61 for Ba, 1.60 for Mg and −3.41 for P. A line's dipole needn't follow from the mean Born charges, since their principal values run from 1.18 to 2.04 for Mg.", "The remaining notes are on the crystal's structure and ground state.", "At its size, the gap in r²SCAN+rVV10 is typically 20 to 40% too narrow, by our tests, and can be under half the real one."]}, "run_times": {"this_property": ["r²SCAN+rVV10 finite-difference Γ-point phonons with their ground state (10 atoms, 75 k-points): 46 s on 16 vCPUs (Intel Xeon).", "r²SCAN DFPT permittivity and Born charges with their ground state (10 atoms, 75 k-points, 7×7×7 k-mesh for the density and further k-points of its own for the field's response): 53 s on 16 vCPUs (AMD EPYC).", "Together these used 26 vCPU-minutes."]}}